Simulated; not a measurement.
{"formula": "La2PdAl7", "space_group": "P-4m2", "property": "optical response and colour of a metal", "method": {"name": "r²SCAN", "program": "dft", "known_error": "In our tests on 21 metals, its reflectance near 633 nm missed the measured one by 4 percentage points in the median, but by 19 to 28 in copper, TiN and AuAl₂, and in an earlier test by 38 in VN."}, "notes": ["The spectrum is that of independent particles, without local fields or spin–orbit coupling. The free electrons' damping isn't calculated, but taken as 0.1 eV. The transitions between bands are smeared by 0.1 eV, and their lifetimes, which would smooth peaks and dips, are left out.", "A reflectance is a flat surface's at normal incidence, and the colour is that of its mirror reflection in daylight. They and ε are means over polarisations. The film is free-standing and has that mean ε, and the sunlight is AM1.5G. The sphere is far smaller than the wavelength, and a value for a range is a mean over photon energy.", "r²SCAN misplaces the f levels of La, so the transitions from or to them are unreliable.", "The lowest plasmon is taken as the first energy at which ε₁ rises through zero with an ε₂ under 2, or under 5 if that zero is sharp. The strongest peak of energy loss can lie far higher. Over 8 eV ε₁ often grazes zero, so the plasmon can be many eV wide, and another zero could have counted. Its energy hasn't been tested against measurement."], "structure": {"cell": {"a": 4.334, "c": 11.001}, "sites": [["La", "2g", 0, 0.5, 0.25], ["Pd", "1a", 0, 0, 0], ["Al", "1b", 0.5, 0.5, 0], ["Al", "1c", 0.5, 0.5, 0.5], ["Al", "1d", 0, 0, 0.5], ["Al", "2g", 0, 0.5, 0.641], ["Al", "2g", 0, 0.5, 0.8757]], "relaxed_in": "r²SCAN", "starting_structure": "a calculated one from the Alexandria database"}, "values": {"unscreened_plasma_energy_of_free_electrons_eV": 2.91, "least_unscreened_plasma_energy_over_polarisations_eV": 2.1, "polarisation_of_plasmon_and_onset": "across c", "lowest_plasmon_eV": 13.58, "interband_onset_eV": null, "reflectance_percent": {"450 nm": 55, "550 nm": 62, "633 nm": 65, "650 nm": 65}, "permittivity_at_633_nm": {"ε1": -8.6, "ε2": 29}, "interband_ε2": {"0.5 eV": 53, "0.75 eV": 55, "1 eV": 47, "1.25 eV": 42, "1.5 eV": 39, "2 eV": 27, "3 eV": 15, "5 eV": 7.5}, "plasmonic_quality_−ε1/ε2_at_633_nm": 0.3, "colour_CIELAB": {"L*": 83, "a*": 1, "b*": 6, "C*": 6}, "sunlight_absorbed_by_an_opaque_piece_percent": 37, "daylight_through_a_10_nm_film_percent": 19, "width_of_hyperbolic_range_eV": 0.0, "absorption_of_a_small_sphere_in_water_um2_per_um3": {"400 to 700 nm": 14, "700 to 1350 nm": 3.4}, "mean_interband_ε2_from_800_to_2500_nm": 48}, "ground_state": {"method": "r²SCAN", "program": "dft", "energy_above_hull_meV_per_atom": 54, "magnetic_order": "none"}, "notes_on_the_results": {"notes": ["The free electrons' plasma energy is 2.91 eV (3.2 across c and 2.1 along c). The plasmon is given for light polarised across c, where the crystal conducts best. That polarisation's ε₁ first rises through zero at 0.40 eV, but with an ε₂ of 62 that is too damped to count as a plasmon. The lowest zero that is sharp, or has little loss, is the plasmon at 13.58 eV.", "Up to 8 eV, the mean ε₂ of the transitions between bands has a local peak of 60 at 0.6 eV. For light polarised across c, the ε₂ of the transitions between bands is already over 1 at 0.3 eV, the lowest energy that is looked at, so no onset is given. A clear window, in which it stays under 1 just above the plasmon, is looked for only where the plasmon lies under 5 eV.", "At 633 nm, depending on the polarisation, it reflects 66% across c and 63% along c, a contrast of 3 points.", "The absorption of a small sphere of it in water has no strong, clear peak between 0.5 and 5 eV, but rises to 70 μm² per μm³ by 5 eV. The sphere's plasmon needs ε₁ near −3.5 and a small ε₂.", "From 1.20 eV to 1.65 eV, ε₁ is negative for one polarisation and positive for another, and that is the widest of several such stretches. But to count as hyperbolic it has to be larger in size than ε₂ in both, and no such range is 0.05 eV wide. Within that stretch it comes nearest at 1.59 eV, where ε is 3.4 + 42i across c and −3.2 + 36i along c.", "The remaining notes are on the crystal's structure and ground state.", "The crystal lies 54 meV per atom above another structure of this formula, one built by analogy with a form of La₂NiAl₇, in space group I4_1md."]}, "run_times": {"this_property": ["r²SCAN single point with independent-particle optics (10 atoms, 294 k-points, 147-point k-mesh for the optics, 120 bands, k·p interpolation between the k-points): 74 s on 4 vCPUs (AMD EPYC)."]}}